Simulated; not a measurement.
{"film": "amorphous In–Ga–Zn oxide (In:Ga:Zn = 3:1:2)", "defect": "one added H", "method": "Plane-wave PAW DFT in VASP 6.6.1, with the potentials In_d, Ga_d_GW, Zn, O and H, at 450 eV, in a periodic amorphous cell of about 72 metal atoms, made self-consistent at the one k-point (¼, ¼, ¼). Each run begins with a rough one in PBEsol, which in a charged cell gives a BRMIX warning, as it starts from neutral atoms. Every run is a single point at a structure that r²SCAN relaxed in our DFT code, in a cell that a learned potential had quenched. A defect's structure is a minimum from a search about one site. It needn't be the lowest there, nor its charge the stable one. The cell has one defect for about 100 O, and a uniform background cancels any charge. Its O are matched to the perfect film's by the least movement, which also names any vacant site, and a distance from the defect is from the nearest of that site and its H. The O K edge is the absorption of X-rays by one O's 1s electron, in the dipole approximation, as the mean of three polarisations. The cell is made self-consistent, without spin, with a whole 1s electron or half of one taken from that O and from the cell, in the meta-GGA r²SCAN or LAK. With that density held, the empty levels are found at four special k-points. A line's energy is its level, plus the cost in total energy of the whole hole in the same functional, plus one constant for each method, which puts crystalline ZnO's highest peak at 537.6 eV, the median of seven published spectra, which span 1.1 eV. Lines are Gaussians, 1 eV wide at half height, and there are no vibrations or excitations of a second electron. Everything is for 528 to 548 eV. The edge is where the cross-section first reaches 0.25 Mb, the mean energy is weighted by it, and a peak is a maximum that stands out by 3% of the highest. An initial-state shift is the depth of r²SCAN's 1s level with no hole, less the mean in the perfect cell. For that, the levels of the half of the atoms that lie furthest from the defect are aligned with the perfect cell's. The O is the hydroxyl's, or at a vacancy the one within 4 Å whose level the vacancy changes most, up or down. It's compared with the O at the same site of the perfect film. A film's spectrum would be the mean over all its O. The initial-state shifts aren't corrected for the charged defect's periodic images or background. In, Ga and Zn count as bonded to O within 2.65, 2.35 and 2.5 Å, and to H within 2.45, 2.2 and 2.25, and H to O within 1.3.", "film's_making": "The film is modelled by 7 cubic, periodic and stoichiometric cells of 168 atoms, with no surface and no hydrogen of their own. A learned potential cooled each from a melt, at 10 K/ps from 1,900 to 700 K, at no pressure. 1 more of this film's cells was dropped for beginning to crystallise. r²SCAN relaxed the cells to zero pressure, though a cube keeps a shear stress of about 1 GPa, and aged them: it put a vacancy (neutral, and +2) or a proton at each O, or a hydride beside each metal atom, relaxed, undid that and relaxed again, and kept any form that was over 0.04 eV lower with no O–O or metal–metal bond. A wider search can still find lower ones. A sputtered or ALD film isn't made so, and its structure may differ.", "known_errors": "At three sites in r²SCAN with a whole hole, a 3×3×3 mesh in place of the four k-points changed the cross-section by 1% on average, and moved the edge and peaks by at most 0.1 eV, though a faint peak can come or go. No larger cell was tried, and no second code has repeated a spectrum.", "lab_check": "Six measured peaks of crystalline β-Ga₂O₃, In₂O₃ and Mg(OH)₂ were compared with our nearest ones. On the scale that we had fixed beforehand, from the highest peaks of ZnO and MgO, r²SCAN's with a whole hole were 1.0 eV off on average, or 30% of the peaks' spacing, which misses our bar of 15%. That matched different peaks of MgO, so after seeing the spectra we set the scale here on ZnO alone. On it the miss is 0.5 eV (15%) with a whole hole in either functional, which is no fresh test. Half a hole does as well on the oxides, but gives no separate first peak in the hydroxide. The heights weren't checked, and we found no measured spectrum of a film like these or of a defect.", "series": "O K edges: added H atoms in amorphous In–Ga–Zn oxide (In:Ga:Zn = 3:1:2)", "cell": {"name": "cell 2, site 140", "atoms_with_no_defect": "In36 Ga12 Zn24 O96", "side_Å": 12.87, "film's_density_g/cm³": 6.19}, "charge": "+1", "hydrogen_is": "a hydroxyl", "atoms_within_4_Å_of_the_defect_or_described_below,_by_their_numbers_in_this_cell,_xyz_in_Å": "H 168: 0.00 0.00 0.00; O 149: -0.35 0.76 0.56; O 106: 0.49 -1.13 -0.90; Zn 67: -2.26 0.39 0.06; Zn 48: 0.78 0.28 2.19; Zn 64: 1.00 2.32 0.31; In 0: 0.28 0.38 -2.53; In 35: 2.49 -0.92 -0.25; O 121: 2.31 0.81 1.09; O 77: -1.80 0.13 -2.19; In 12: -0.79 -2.71 -0.39; O 128: -2.37 -1.61 0.57; O 140: 1.11 2.19 -1.66; O 105: 0.18 -1.31 2.95; O 87: 2.63 0.08 -2.09; O 162: -2.74 1.54 1.80; O 153: 2.30 -2.62 1.14; O 135: -0.01 1.78 3.25; O 130: -0.70 3.56 0.79; Ga 39: -1.34 2.64 2.25; In 21: -1.74 -2.19 2.66; O 79: -3.30 1.91 -0.82", "O": "atom 149", "is": "a hydroxyl's O", "neighbours_(and_how_many_O_each_metal_has)": "Zn at 2.01 Å (5 O), Zn at 2.04 Å (4 O), Zn at 2.08 Å (5 O); H at 1.007 Å", "from_the_defect_Å": 1.01, "in_the_perfect_film": "Zn at 1.97 Å (4 O), Zn at 1.99 Å (5 O), Zn at 2.00 Å (4 O), Ga at 2.04 Å (5 O)", "moved_from_there_Å": 0.39, "initial-state_shift_in_r²SCAN_eV": 0.11, "of_which_the_change_from_the_perfect_film_eV": 0.79, "absorption_in_the_perfect_film": {"cross-section_in_Mb_at_every_0.5_eV_from_528_eV": {"r²SCAN, whole hole": "0.00 0.00 0.00 0.00 0.01 0.03 0.06 0.11 0.18 0.30 0.44 0.58 0.83 1.03 0.97 0.73 0.70 0.87 0.97 0.89 0.87 0.88 0.85 0.86 0.79 0.68 0.53 0.39 0.33 0.33 0.36 0.37 0.37 0.38 0.37 0.39 0.40 0.41 0.40 0.37 0.35", "r²SCAN, half a hole": "0.00 0.00 0.00 0.01 0.03 0.06 0.10 0.15 0.23 0.32 0.39 0.52 0.75 0.94 0.85 0.71 0.79 0.99 1.02 1.00 1.02 1.00 1.03 1.09 1.11 0.97 0.71 0.54 0.47 0.47 0.47 0.47 0.46 0.44 0.46 0.48 0.48 0.48 0.45 0.41 0.41", "LAK, whole hole": "0.00 0.00 0.00 0.00 0.01 0.03 0.06 0.12 0.19 0.31 0.44 0.60 0.84 0.99 0.90 0.71 0.72 0.89 0.92 0.82 0.83 0.84 0.81 0.80 0.74 0.65 0.52 0.38 0.33 0.33 0.36 0.37 0.37 0.37 0.37 0.39 0.39 0.40 0.39 0.36 0.34"}, "peaks_in_eV_(and_Mb)": {"r²SCAN, whole hole": "534.6 (1.05), 536.9 (0.97), 546.6 (0.41)", "r²SCAN, half a hole": "534.6 (0.94), 536.8 (1.03), 539.8 (1.11), 546.2 (0.49)", "LAK, whole hole": "534.6 (1.00), 536.8 (0.94), 538.3 (0.84), 546.5 (0.40)"}, "edge_eV": {"r²SCAN, whole hole": 532.31, "r²SCAN, half a hole": 532.12, "LAK, whole hole": 532.26}, "mean_energy_eV": {"r²SCAN, whole hole": 538.87, "r²SCAN, half a hole": 539.19, "LAK, whole hole": 538.84}}, "absorption_with_the_defect": {"cross-section_in_Mb_at_every_0.5_eV_from_528_eV": {"r²SCAN, whole hole": "0.00 0.00 0.00 0.00 0.00 0.00 0.00 0.01 0.03 0.06 0.11 0.17 0.29 0.41 0.53 0.73 0.83 0.83 0.83 0.89 1.04 1.17 1.32 1.45 1.34 1.20 1.06 0.91 0.72 0.55 0.47 0.42 0.40 0.36 0.32 0.30 0.28 0.27 0.26 0.24 0.24", "r²SCAN, half a hole": "0.00 0.00 0.00 0.00 0.00 0.00 0.01 0.03 0.05 0.08 0.12 0.19 0.28 0.34 0.44 0.57 0.65 0.67 0.69 0.81 0.94 0.99 1.10 1.17 1.17 1.23 1.37 1.42 1.23 1.06 0.96 0.86 0.74 0.58 0.48 0.40 0.37 0.35 0.31 0.29 0.29", "LAK, whole hole": "0.00 0.00 0.00 0.00 0.00 0.00 0.00 0.01 0.02 0.06 0.10 0.16 0.27 0.39 0.51 0.69 0.80 0.83 0.84 0.88 1.02 1.17 1.30 1.45 1.34 1.14 1.00 0.87 0.73 0.56 0.46 0.41 0.40 0.37 0.32 0.30 0.28 0.27 0.26 0.24 0.23"}, "peaks_in_eV_(and_Mb)": {"r²SCAN, whole hole": "539.5 (1.45)", "r²SCAN, half a hole": "541.3 (1.43)", "LAK, whole hole": "539.5 (1.45)"}, "edge_eV": {"r²SCAN, whole hole": 533.87, "r²SCAN, half a hole": 533.83, "LAK, whole hole": 533.93}, "mean_energy_eV": {"r²SCAN, whole hole": 539.7, "r²SCAN, half a hole": 540.43, "LAK, whole hole": 539.72}}, "change_from_the_perfect_film_eV": {"edge": {"r²SCAN, whole hole": 1.56, "r²SCAN, half a hole": 1.71, "LAK, whole hole": 1.67}, "mean energy": {"r²SCAN, whole hole": 0.83, "r²SCAN, half a hole": 1.24, "LAK, whole hole": 0.88}}, "run_times": ["r²SCAN ground state, with core levels and field gradients, in VASP, 2 runs (168 to 169 atoms): 549 to 850 s each on 16 vCPUs (AMD EPYC).", "r²SCAN single point with a core hole, and its absorption at that density, in VASP, 2 runs (168 to 169 atoms): 1,485 to 1,994 s each on 16 vCPUs (AMD EPYC, Intel Xeon).", "r²SCAN single point with half a core hole, and its absorption at that density, in VASP, 2 runs (168 to 169 atoms): 1,644 to 2,383 s each on 16 vCPUs (AMD EPYC, Intel Xeon).", "LAK single point with a core hole, and its absorption at that density, in VASP, 2 runs (168 to 169 atoms): 2,789 to 3,820 s each on 16 vCPUs (AMD EPYC, Intel Xeon).", "LAK ground state, with core levels and field gradients, in VASP, 2 runs (168 to 169 atoms): 531 to 1,022 s each on 16 vCPUs (AMD EPYC)."]}